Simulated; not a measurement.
{"title": "A matched pair for the selective deposition of HfO₂: HfCl₄, with nPrCOOH as the inhibitor, on W(110) and on Si₃N₄", "precursor": "HfCl₄ [hafnium tetrachloride]", "inhibitor": "nPrCOOH [butanoic acid]", "co-reactant": "H₂O [water]", "series": ["Selective deposition: each precursor, after nPrCOOH [butanoic acid], on two surfaces. The first is bare W(110), and the second is amorphous Si₃N₄ with 4.3 NH₂ and 4.3 NH per nm²", "Selective deposition: HfCl₄ [hafnium tetrachloride], after each inhibitor, on two surfaces. The first is bare W(110), and the second is amorphous Si₃N₄ with 4.3 NH₂ and 4.3 NH per nm²"], "method": "Plane-wave PAW DFT, on periodic slabs. Learned potentials quenched any glass and proposed the poses and paths, and r²SCAN+rVV10 refined the lowest, so it gives the structures, bond lengths and charges. The other functionals' energies are single points on those structures, with hybrids only where the slab has a gap. A lower pose or path may exist, and only a few sorts of first reaction were searched. On a layer those were up to three sorts at what is left of the surface, and one attack on the inhibitor.", "known_errors": "Such calculations failed our test of whether they predict a measured selectivity. A kinetic rule, which we fixed beforehand, turned their energies into a call of growth on one surface, on the other, or with no selectivity. It was right for 22 of 50 published cases (44%), where always saying “no selectivity” is right for 25. Of the 25 selective cases it got 6 and had 3 backwards, and it called 9 of the other 25 selective. Where all the functionals agreed it was right for 19 of 38. On 24 further cases it got 11, as does that same guess. This tests the slabs, the energies and that rule together, and says nothing of any one energy's accuracy. The simpler comparisons of rates that are given here weren't tested themselves, and neither they nor the methods' agreement should be read as a forecast of whether or where a film grows. Each surface is one small, ideal patch, which is taken to stay as it is. A rate is that of the most reactive site that was found, however scarce, so a face with few such sites can seem as reactive as one with many. Steps, grain boundaries, dirt, later reactions, the precursor's decomposition in the gas and the growth of nuclei are left out, so a ratio of first steps' rates isn't a film's selectivity. This method's transition states missed our check against measurements: r²SCAN+rVV10 put 18 of 19, mostly of small molecules on silicon and metals, lower against the gas than experiments do, and was off by 0.38 eV on average (76% of their mean size, or 3.7 decades in a rate at 250 °C), and rev-vdW-DF2 by 0.30 eV (59%). A second check judged r²SCAN+rVV10's mean errors by pass marks that we fixed beforehand. Its measurements are mostly of small molecules, and its desorptions mostly of weakly bound ones, near 200 K. The 55 free-energy barriers to desorption from metals were 22% off, mostly too high, which passes, but is no better than guessing one value for all (rev-vdW-DF2 was 30% off, mostly too low, and misses). Without Au and Ag r²SCAN+rVV10's error is 32%, which would miss. The 31 on bare oxides and graphite were 18% off, which passes (rev-vdW-DF2 was 29% off, and misses). The 20 prefactors of desorption were 1.5 decades off, mostly too high, which only just passes, but is no better than guessing one value for all. The 16 free-energy barriers to a first reaction on metals were 26% off, mostly too low, which misses (rev-vdW-DF2 was 26% off, mostly too low, and misses). The 14 free-energy barriers to a layer's decomposition on metals were 51% off, mostly too high, which misses, and is no better than guessing one value for all (rev-vdW-DF2 was 50% off, and misses). The worst was four times too high, in a perfect layer that left its fragments no free site, and 3 more layers gave no value. The 10 chances that a precursor reacts at a collision were 4.2 decades off, too high in 8, which misses, and is no better than guessing one value for all (rev-vdW-DF2 was 4.0 decades off, too high in 8, and misses). About half of those references are our estimates from the dose that saturates a face, whereas the calculation is for its best site. The 12 chances that H₂ or CH₄ reacts at a collision with a metal were 1.6 decades off, too high in 12, which passes (rev-vdW-DF2 was 1.0 decades off, too high in 10, and passes). The 43 full layers' densities were 27% off, which misses. On metals the outcome was right for 42 of 43 molecules that react on heating, and 18 of 27 that leave whole, which misses. Another 5 of its slowest cases hadn't ended. No rate was checked for a precursor of Mo, Ru or Hf, on a native oxide, or for any precursor on a layer. The Si₃N₄ slab isn't in its lowest form. The values here count from the slab as it was prepared, unless they say otherwise.", "definitions": "Energies are electronic ones, in eV, with no zero-point term. A binding energy, a top and a reaction energy count from the surface and the molecule apart, and are negative where they lie lower. A reaction's top is its highest saddle, or what stands in for one, and its products may lie higher still. Its barrier is that top above the whole molecule's bound state, as it's given. No barrier was searched between that state and the gas or a path's start, so the desorption barrier is taken as the binding's size. A reaction's values are those of the site where its path was followed, and its product may lie lower at another. A table of the fastest reaction's rates takes each method's own fastest at each temperature. But on a layer each reaction's way in from the gas was followed too, and gives the top where it's the harder step. A layer's loss counts from the intact layer, with any co-reactant apart. It's that of one of the better-held molecules, so a weaker one may go sooner, and the last ones later. A method that has no value for it is given r²SCAN+rVV10's in the fates. Those and the uptakes are a freshly dosed layer's, before any co-reactant. A star marks what is bound to the surface, and ·H a molecule or ligand that has taken up a hydrogen.", "rates": {"about": "Rates are by transition-state theory, from each named method's energies on r²SCAN+rVV10's structures, with a value for each temperature. The spread is the range of the methods' logarithms. rev-vdW-DF2 and optB88-vdW are close kin, so their agreement shows little. Gases are ideal, with their translation, rigid rotation, symmetry number and spin. Calculated vibrations are r²SCAN+rVV10's harmonic ones, of the whole molecule and of the surface's light atoms that it engages. A small imaginary one counts as real, and any under 50 cm⁻¹ is raised to that. Vibrations from the clean face are r²SCAN+rVV10's harmonic ones for the same sort of state without the inhibitor, so they leave out any entropy that crowding takes. Estimated vibrations come from a rule of ours, which turns a gas's rigid motions into soft vibrations and is fitted to calculated ones, so their prefactors are only typical ones. On 919 calculated states, most of them outside that fit, it misses the free energy's thermal part by 12% on average (about 13-fold in a rate at 280 °C), and by far more with bulky ligands, so it's shifted to match a like calculated state where there is one. Every site is taken to cover 0.2 nm², to match the calculated one, to ignore its neighbours and to trap each molecule that strikes it while it's empty. Desorption follows from that by detailed balance. “At once” marks a constant over kT/h, about 10¹³ s⁻¹, where this theory fails and no spread is given. A reaction's rate is how fast an unreacted site is converted for good, if that were its only reaction. A product can fall back until its by-product leaves, or until a further step uses it up, which is assumed to take a second. Only the time that a site spends unreacted is counted, so a rate can exceed that step's. A layer's group that leaves as a molecule counts as lost only once it's in the gas. An H atom that splits off an arriving molecule on a metal is assumed not to return. The rate includes the wait for a molecule, so it can't exceed the collisions, and methods that all reach that limit may still differ on the barrier. Tunnelling, other conformers and a weakly bound molecule's free gliding are left out, so the spread isn't the whole error. These are single steps on an ideal face, and not rates of growth.", "celsius": [150, 250, 350], "pressures_Pa": {"precursor": 10, "inhibitor": 100, "co-reactant": 100}}, "surfaces": {"W(110)": {"is": "bare W(110)", "work_function_eV": {"r²SCAN+rVV10": 4.99}}, "Si₃N₄": {"is": "amorphous Si₃N₄ with 4.3 NH₂ and 4.3 NH per nm²", "note": "This is one patch of 1.2 nm² of one glass, whose sites differ from each other and from other patches'. Its top has tetrahedra that share an edge, which may be unusually reactive.", "slab's_band_edges_from_the_vacuum_eV": {"r²SCAN+rVV10": {"highest_filled": -4.53, "lowest_empty": -0.76}, "HSE06-D3(BJ)": {"highest_filled": -5.15, "lowest_empty": -0.75}}}}, "precursor_on_the_clean_surfaces": {"W(110)": {"cell": "1.13 nm², 64 atoms before the gas, 3×3 k-points and 510 eV", "whole_molecule": {"held_by": "4 bonds between its Hf and the face's W and 3 bonds between its Cl and the face's W", "shortest_distances_Å": {"its Hf to the face's W": 2.76, "its Cl to the face's W": 2.51}, "its_most_stretched_bond": "Hf–Cl, by 10%", "bader_charge_of_the_bound_molecule_e": -0.65, "binding_energy_eV": {"r²SCAN+rVV10": -3.09, "rev-vdW-DF2": -2.74, "optB88-vdW": -2.7, "spread": "0.39 eV (13%)"}, "vibrations": "calculated", "desorption": {"log10_prefactor_per_second_at_250_C": 17.4, "log10_rate_constant_per_second": {"r²SCAN+rVV10": [-18.1, -11.3, -6.7], "rev-vdW-DF2": [-14.0, -8.0, -3.9], "optB88-vdW": [-13.5, -7.6, -3.6], "spread": [4.6, 3.7, 3.1]}}}, "fastest_reaction_by_r²SCAN+rVV10_at_250_C": {"equation": "HfCl₄ → HfCl₃* + Cl*", "doubts": ["Some of these results are doubtful; see the notes after them."], "sort": "scission of its Hf–Cl bond", "lengths_at_its_top_Å": {"Hf–Cl, parting": 3.27}, "bader_charge_of_the_gas's_atoms_at_its_end_e": -1.16, "reaction_energy_eV": {"rev-vdW-DF2": -2.66, "optB88-vdW": -2.48}, "vibrations": "calculated", "log10_prefactor_per_second_at_250_C": 12.2, "notes_on_the_results": {"doubts": ["By r²SCAN+rVV10 at 250 °C its product mostly falls back, so its rate rests on the assumed further step, and would be higher if that is quicker, as when its parts move apart on the metal or one of them desorbs."]}}}, "Si₃N₄": {"cell": "1.16 nm², 105 atoms before the gas, 1×1 k-points and 510 eV", "whole_molecule": {"held_by": "2 bonds between its Hf and the face's N and 1 hydrogen bond between its Cl and the face's H", "shortest_distances_Å": {"its Hf to the face's N": 2.32, "its Cl to the face's H": 2.37}, "its_most_stretched_bond": "Hf–Cl, by 7%", "bader_charge_of_the_bound_molecule_e": -0.2, "binding_energy_eV": {"r²SCAN+rVV10": -2.08, "rev-vdW-DF2": -1.84, "optB88-vdW": -2.03, "HSE06-D3(BJ)": -2.35, "ωB97M-V": -2.29, "spread": "0.51 eV (25%)"}, "vibrations": "calculated", "desorption": {"log10_prefactor_per_second_at_250_C": 17.7, "log10_rate_constant_per_second": {"r²SCAN+rVV10": [-5.6, -1.1, 1.9], "rev-vdW-DF2": [-2.8, 1.1, 3.8], "optB88-vdW": [-5.0, -0.7, 2.3], "HSE06-D3(BJ)": [-8.9, -3.8, -0.3], "ωB97M-V": [-8.2, -3.2, 0.1], "spread": [6.1, 4.9, 4.1]}}}, "fastest_reaction_by_r²SCAN+rVV10_at_250_C": {"equation": "N–H* + HfCl₄ → N–HfCl₃* + HCl", "sort": "exchange of its Cl with the face's N–H", "lengths_at_its_top_Å": {"N–H, parting": 1.52, "Hf–Cl, parting": 4.18, "Hf–N, forming": 2.13}, "reaction_energy_with_the_by_product_in_the_gas_eV": {"r²SCAN+rVV10": -0.81, "rev-vdW-DF2": -0.64, "optB88-vdW": -0.76, "HSE06-D3(BJ)": -1.02, "ωB97M-V": -0.99, "spread": "0.38 eV (47%)"}, "desorption_barrier_of_the_by_product_eV": {"r²SCAN+rVV10": 0.48, "rev-vdW-DF2": 0.44, "optB88-vdW": 0.48, "HSE06-D3(BJ)": 0.49, "ωB97M-V": 0.37, "spread": "0.12 eV (25%)"}, "vibrations": "calculated", "log10_prefactor_per_second_at_250_C": 12.0}}}, "inhibitor_on_the_clean_surfaces": {"W(110)": {"cell": "1.13 nm², 64 atoms before the gas, 3×3 k-points and 540 eV", "doubts": ["Some of these results are doubtful; see the notes after them."], "whole_molecule": {"held_by": "1 bond between its C and the face's W and 3 bonds between its O and the face's W", "shortest_distances_Å": {"its C to the face's W": 2.2, "its O to the face's W": 2.1}, "its_most_stretched_bond": "C–O, by 21%", "bader_charge_of_the_bound_molecule_e": -1.08, "binding_energy_eV": {"r²SCAN+rVV10": -2.26, "rev-vdW-DF2": -1.94, "optB88-vdW": -1.97, "spread": "0.32 eV (14%)"}, "vibrations": "calculated", "desorption": {"log10_prefactor_per_second_at_250_C": 18.9, "log10_rate_constant_per_second": {"r²SCAN+rVV10": [-7.8, -2.7, 0.8], "rev-vdW-DF2": [-3.9, 0.5, 3.4], "optB88-vdW": [-4.4, 0.1, 3.1], "spread": [3.9, 3.2, 2.6]}}}, "fastest_reaction_by_r²SCAN+rVV10_at_250_C": {"equation": "nPrCOOH → C₄H₇O* + O* + H*, in which further bonds part too", "doubts": ["Some of these results are doubtful; see the notes after them."], "sort": "scission of its O–H bond", "lengths_at_its_top_Å": {"O–H, parting": 1.23}, "bader_charge_of_the_gas's_atoms_at_its_end_e": -2.91, "vibrations": "calculated and estimated", "log10_prefactor_per_second_at_250_C": 13.3, "notes_on_the_results": {"doubts": ["Bonds other than its own changed too, and the energies include that.", "Its reaction energy is that of a lower form of the product, to which no way was calculated."]}}, "other_reactions": [{"equation": "nPrCOOH → C₄H₇O₂* + H*, by C–H scission", "doubts": ["Some of these results are doubtful; see the notes after them."], "notes_on_the_results": {"doubts": ["Its reaction energy is that of a lower form of the product, to which no way was calculated."]}}], "notes_on_the_results": {"doubts": ["The bound molecule has a bond far longer than in the gas (C–O, by 21%), so it's only loosely called whole."]}}, "Si₃N₄": {"cell": "1.16 nm², 105 atoms before the gas, 1×1 k-points and 540 eV", "whole_molecule": {"held_by": "1 hydrogen bond between its H and the face's N and 2 hydrogen bonds between its O and the face's H", "shortest_distances_Å": {"its H to the face's N": 1.56, "its O to the face's H": 1.89}, "its_most_stretched_bond": "O–H, by 8%", "bader_charge_of_the_bound_molecule_e": -0.11, "binding_energy_eV": {"r²SCAN+rVV10": -1.13, "rev-vdW-DF2": -1.03, "optB88-vdW": -1.18, "HSE06-D3(BJ)": -1.19, "ωB97M-V": -1.08, "spread": "0.16 eV (14%)"}, "vibrations": "calculated", "desorption": {"log10_prefactor_per_second_at_250_C": 18.2, "log10_rate_constant_per_second": {"r²SCAN+rVV10": [5.6, 8.0, 9.6], "rev-vdW-DF2": [6.8, 9.0, 10.4], "optB88-vdW": [4.9, 7.5, 9.2], "HSE06-D3(BJ)": [4.8, 7.4, 9.1], "ωB97M-V": [6.1, 8.5, 10.0], "spread": [2.0, 1.6, 1.3]}}}, "fastest_reaction_by_r²SCAN+rVV10_at_250_C": {"equation": "NH₂* + nPrCOOH → C₄H₇O₂* + NH₃", "sort": "condensation of its O–H with the face's N–H group", "lengths_at_its_top_Å": {"O–H, parting": 2.08, "H–N, forming": 1.02, "Si–O, forming": 1.74}, "desorption_barrier_of_the_by_product_eV": {"r²SCAN+rVV10": 0.24, "rev-vdW-DF2": 0.18, "optB88-vdW": 0.22, "HSE06-D3(BJ)": 0.23, "ωB97M-V": 0.24, "spread": "0.06 eV (25%)"}, "vibrations": "calculated", "log10_prefactor_per_second_at_250_C": 13.1}, "other_reactions": [{"equation": "nPrCOOH → C₄H₇O₂* + H*, by O–H scission, opening one of the face's Si–N bonds", "notes_on_the_results": {"doubts": ["At 250 °C its product mostly falls back."]}}]}}, "inhibitor_layers": {"W(110)": {"form": "a layer of C₄H₇O and O from nPrCOOH, held by C–W and O–W bonds (nPrCOOH → C₄H₇O* + O* + ½ H₂)", "doubts": ["Some of these results are doubtful; see the notes after them."], "molecules_in_the_cell": 6, "molecules_per_nm2": 4.0, "height_Å": 5.9, "bonds_to_the_face_of_its_largest_fragment": {"C–W": {"for_each_molecule": 3.0, "mean_Å": 2.29}, "O–W": {"for_each_molecule": 2.3, "mean_Å": 2.17}}, "share_of_the_face_hidden_from_above": 0.94, "widest_opening_from_above_Å": 1.8, "widest_opening_with_one_missing_Å": 3.6, "energy_of_adding_the_first_eV": {"r²SCAN+rVV10": -4.24, "rev-vdW-DF2": -3.8, "optB88-vdW": -3.81, "spread": "0.44 eV (10%)"}, "loss_by_heat": {"equation": "C₄H₇O* → C₃H₇* + CO*", "doubts": ["An acid's layer on a metal may also decompose by C–O or C–H scission, which wasn't searched, and so may go far sooner than this.", "Some of these results are doubtful; see the notes after them."], "reaction_energy_eV": {"r²SCAN+rVV10": 1.71, "rev-vdW-DF2": 1.65, "optB88-vdW": 1.65, "spread": "0.06 eV (4%)"}, "vibrations": "calculated and estimated", "log10_rate_of_crossing_its_top_per_molecule_per_second": {"r²SCAN+rVV10": [-8.3, -4.2, -1.5], "rev-vdW-DF2": [-7.4, -3.5, -0.8], "optB88-vdW": [-7.5, -3.6, -0.9], "spread": [0.9, 0.7, 0.7]}, "notes_on_the_results": {"doubts": ["By r²SCAN+rVV10 at 250 °C its product mostly falls back, so its rate of crossing is an upper limit on its decomposing by this path.", "In C₄H₇O* → C₃H₇* + CO* nothing was followed to the gas. Its products lie where the path ended, which may be far above their lowest places. So the molecule may decompose nearly as fast as it crosses that top."]}}, "loss_by_H₂O": {"equation": "C₄H₇O* + H₂O → C₄H₈O + OH*", "doubts": ["Some of these results are doubtful; see the notes after them."], "note": "In r²SCAN+rVV10 its top is crossed far faster than this, and the rate is set by the escape of what leaves.", "reaction_energy_with_the_by_product_adsorbed_eV": {"r²SCAN+rVV10": -1.25, "rev-vdW-DF2": -1.06, "optB88-vdW": -1.11, "spread": "0.19 eV (15%)"}, "reaction_energy_with_the_by_product_in_the_gas_eV": {"r²SCAN+rVV10": 0.81, "rev-vdW-DF2": 0.77, "optB88-vdW": 0.79, "spread": "0.04 eV (5%)"}, "vibrations": "calculated", "log10_rate_per_molecule_per_second": {"r²SCAN+rVV10": [-4.8, -1.0, 0.2], "rev-vdW-DF2": [-2.5, -0.6, 0.5], "optB88-vdW": [-3.0, -0.8, 0.3], "spread": [2.3, 0.4, 0.3]}, "notes_on_the_results": {"doubts": ["The layer is crowded, in that its weakest molecule gains 1.5 eV less than a lone one in r²SCAN+rVV10. Any one molecule's loss can relieve that, so a fast loss may only thin the layer."]}}, "notes_on_the_results": {"doubts": ["A lone molecule's first product reacted further as DFT relaxed it, and the layer is of what it became. In a crowded layer that might not happen."]}}, "Si₃N₄": {"form": "a layer of C₄H₇O₂ from nPrCOOH, held by O–Si bonds, in place of some of the face's NH₂ (nPrCOOH + NH₂* → C₄H₇O₂* + NH₃)", "molecules_in_the_cell": 5, "molecules_per_nm2": 4.3, "height_Å": 4.5, "bonds_to_the_face": {"O–Si": {"for_each_molecule": 1.0, "mean_Å": 1.67}}, "hydrogen_bonds": {"the face's N–H to its O": {"for_each_molecule": 0.6, "mean_Å": 2.08}}, "share_of_the_face_hidden_from_above": 0.94, "widest_opening_from_above_Å": 1.7, "widest_opening_with_one_missing_Å": 3.1, "face's_protons_left_in_the_cell": {"N–H": 5}, "energy_of_adding_the_first_eV": {"r²SCAN+rVV10": -0.9, "rev-vdW-DF2": -0.82, "optB88-vdW": -0.98, "HSE06-D3(BJ)": -0.88, "ωB97M-V": -0.96, "spread": "0.16 eV (18%)"}, "loss_by_heat": {"equation": "C₄H₇O₂* + H* → C₃H₈ + CO₂*", "doubts": ["Some of these results are doubtful; see the notes after them."], "reaction_energy_with_the_by_product_in_the_gas_eV": {"r²SCAN+rVV10": 0.63, "rev-vdW-DF2": 0.49, "optB88-vdW": 0.7, "HSE06-D3(BJ)": 0.58, "ωB97M-V": 0.76, "spread": "0.27 eV (43%)"}, "vibrations": "calculated", "log10_rate_per_molecule_per_second": {"r²SCAN+rVV10": [-28.3, -20.3, -14.9], "rev-vdW-DF2": [-25.9, -18.4, -13.3], "optB88-vdW": [-27.0, -19.3, -14.1], "HSE06-D3(BJ)": [-30.1, -21.8, -16.2], "ωB97M-V": [-33.0, -24.2, -18.1], "spread": [7.1, 5.8, 4.8]}, "notes_on_the_results": {"doubts": ["The layer is crowded, in that its weakest molecule gains 0.3 eV less than a lone one in r²SCAN+rVV10. Any one molecule's loss can relieve that, so a fast loss may only thin the layer."]}}, "loss_by_H₂O": {"equation": "C₄H₇O₂* + H₂O → nPrCOOH + OH*", "doubts": ["Where a top has no imaginary vibration, its softest one is taken as the reaction's.", "Some of these results are doubtful; see the notes after them."], "reaction_energy_with_the_by_product_in_the_gas_eV": {"r²SCAN+rVV10": 0.15, "rev-vdW-DF2": 0.09, "optB88-vdW": 0.34, "HSE06-D3(BJ)": 0.1, "ωB97M-V": 0.3, "spread": "0.25 eV (167%)"}, "vibrations": "calculated", "log10_rate_per_molecule_per_second": {"r²SCAN+rVV10": [-2.4, -1.7, -1.2], "rev-vdW-DF2": [-2.6, -1.9, -1.4], "optB88-vdW": [-2.8, -2.1, -1.5], "HSE06-D3(BJ)": [-3.1, -2.3, -1.8], "ωB97M-V": [-4.0, -3.1, -2.4], "spread": [1.6, 1.4, 1.2]}, "notes_on_the_results": {"doubts": ["Another proposed path, which might be lower, came to nothing in DFT.", "A stretch of its way has no located saddle, and a higher one may lie there.", "Its top has no imaginary vibration among the atoms that were moved, so it's very flat, or needs more of the face to move.", "The layer is crowded, in that its weakest molecule gains 0.3 eV less than a lone one in r²SCAN+rVV10. Any one molecule's loss can relieve that, so a fast loss may only thin the layer."]}}}}, "precursor_on_a_full_layer": {"W(110)": {"cell": "1.48 nm², with 162 atoms in the slab and its layer, 2×2 k-points and a cutoff of 540 eV", "whole_molecule": {"held_by": "bonding of its Hf to an inhibitor's O, bonding of its Cl to the face's W and bonding of its Hf to the face's W", "shortest_distances_Å": {"its Cl to the face's W": 2.62, "its Hf to an inhibitor's O": 2.15}, "height_of_its_Hf_above_the_undisturbed_layer's_highest_heavy_atom_Å": -2.3, "bader_charge_of_the_bound_molecule_e": -0.01, "binding_energy_eV": {"r²SCAN+rVV10": -1.37, "rev-vdW-DF2": -0.91, "optB88-vdW": -1.14, "spread": "0.46 eV (34%)"}, "vibrations": "estimated", "desorption": {"log10_prefactor_per_second_at_250_C": 18.3, "log10_rate_constant_per_second": {"r²SCAN+rVV10": [2.8, 5.7, 7.7], "rev-vdW-DF2": [8.2, 10.1, 11.4], "optB88-vdW": [5.4, 7.9, 9.6], "spread": [5.4, 4.4, 3.7]}}}, "other_reactions": [{"equation": "[C₄H₇O]* + HfCl₄ → Cl* + [C₄H₇O]HfCl₃*, where the inhibitor's group is in square brackets", "r²SCAN+rVV10": {"reaction_energy_eV": -0.81}, "notes_on_the_results": {"doubts": ["At 250 °C its product mostly falls back."]}}]}, "Si₃N₄": {"cell": "1.16 nm², with 155 atoms in the slab and its layer, 1×1 k-points and a cutoff of 540 eV", "whole_molecule": {"held_by": "bonding of its Hf to an inhibitor's O, bonding of its Hf to the face's N and hydrogen bonding of its Cl to the face's H", "shortest_distances_Å": {"its Cl to the face's H": 2.43, "its Hf to the face's N": 2.4, "its Hf to an inhibitor's O": 2.19}, "height_of_its_Hf_above_the_undisturbed_layer's_highest_heavy_atom_Å": -2.8, "bader_charge_of_the_bound_molecule_e": -0.09, "binding_energy_eV": {"r²SCAN+rVV10": -1.2, "rev-vdW-DF2": -0.88, "optB88-vdW": -1.16, "HSE06-D3(BJ)": -1.33, "ωB97M-V": -1.42, "spread": "0.54 eV (45%)"}, "vibrations": "estimated", "desorption": {"log10_prefactor_per_second_at_250_C": 18.8, "log10_rate_constant_per_second": {"r²SCAN+rVV10": [4.5, 7.2, 9.1], "rev-vdW-DF2": [8.3, 10.3, 11.7], "optB88-vdW": [5.0, 7.6, 9.4], "HSE06-D3(BJ)": [3.0, 6.0, 8.1], "ωB97M-V": [1.9, 5.1, 7.3], "spread": [6.4, 5.2, 4.4]}}}, "other_reactions": [{"equation": "[C₄H₇O₂]* + HfCl₄ → Cl* + [C₄H₇O₂]HfCl₃, where the inhibitor's group is in square brackets", "doubts": ["Its way in between the inhibitors wasn't followed all the way from the gas, and may have a higher point.", "Some of these results are doubtful; see the notes after them."], "r²SCAN+rVV10": {"reaction_energy_with_the_by_product_in_the_gas_eV": 0.24}, "notes_on_the_results": {"doubts": ["Its saddle wasn't followed down to the reactants and the products."]}}]}}, "precursor_on_a_layer_with_one_molecule_missing": {"W(110)": {"cell": "1.48 nm², with 149 atoms in the slab and its layer, 2×2 k-points and a cutoff of 540 eV", "not_searched": ["No further reaction was searched, since in the learned potential the precursor reacts freely with the face itself."], "whole_molecule": {"held_by": "bonding of its Hf to an inhibitor's O, bonding of its Cl to the face's W and bonding of its Hf to the face's W", "shortest_distances_Å": {"its Cl to the face's W": 2.56, "its Hf to an inhibitor's O": 2.13}, "height_of_its_Hf_above_the_undisturbed_layer's_highest_heavy_atom_Å": -2.2, "bader_charge_of_the_bound_molecule_e": -0.01, "binding_energy_eV": {"r²SCAN+rVV10": -2.08, "rev-vdW-DF2": -1.71, "optB88-vdW": -1.97, "spread": "0.37 eV (18%)"}, "vibrations": "estimated", "desorption": {"log10_prefactor_per_second_at_250_C": 18.3, "log10_rate_constant_per_second": {"r²SCAN+rVV10": [-5.7, -1.1, 2.0], "rev-vdW-DF2": [-1.4, 2.4, 4.9], "optB88-vdW": [-4.4, -0.1, 2.9], "spread": [4.3, 3.5, 2.9]}}}}, "Si₃N₄": {"cell": "1.16 nm², with 145 atoms in the slab and its layer, 1×1 k-points and a cutoff of 540 eV", "whole_molecule": {"held_by": "bonding of its Hf to an inhibitor's O, bonding of its Hf to the face's N and hydrogen bonding of its Cl to the face's H", "shortest_distances_Å": {"its Cl to the face's H": 2.31, "its Hf to the face's N": 2.42, "its Hf to an inhibitor's O": 2.21}, "height_of_its_Hf_above_the_undisturbed_layer's_highest_heavy_atom_Å": -2.2, "bader_charge_of_the_bound_molecule_e": -0.09, "binding_energy_eV": {"r²SCAN+rVV10": -1.49, "rev-vdW-DF2": -1.22, "optB88-vdW": -1.46, "HSE06-D3(BJ)": -1.6, "ωB97M-V": -1.66, "spread": "0.44 eV (30%)"}, "vibrations": "estimated", "desorption": {"log10_prefactor_per_second_at_250_C": 17.8, "log10_rate_constant_per_second": {"r²SCAN+rVV10": [-0.3, 3.2, 5.5], "rev-vdW-DF2": [2.9, 5.8, 7.7], "optB88-vdW": [0.0, 3.4, 5.7], "HSE06-D3(BJ)": [-1.6, 2.2, 4.7], "ωB97M-V": [-2.4, 1.5, 4.1], "spread": [5.3, 4.3, 3.6]}}}, "fastest_reaction_by_r²SCAN+rVV10_at_250_C": {"equation": "N–H* + HfCl₄ → N–HfCl₃* + HCl, at another place", "sort": "exchange of its Cl with the face's N–H, at another place", "lengths_at_its_top_Å": {"N–H, parting": 1.36, "Hf–Cl, parting": 3.59, "Hf–N, forming": 2.1}, "reaction_energy_with_the_by_product_in_the_gas_eV": {"r²SCAN+rVV10": -0.27, "rev-vdW-DF2": -0.11, "optB88-vdW": -0.27, "HSE06-D3(BJ)": -0.41, "ωB97M-V": -0.45, "spread": "0.34 eV (126%)"}, "desorption_barrier_of_the_by_product_eV": {"r²SCAN+rVV10": 0.17, "rev-vdW-DF2": 0.09, "optB88-vdW": 0.17, "HSE06-D3(BJ)": 0.11, "ωB97M-V": 0.16, "spread": "0.08 eV (47%)"}, "vibrations": "calculated and from the clean face and estimated", "log10_prefactor_per_second_at_250_C": 13.1}, "other_reactions": [{"equation": "[C₄H₇O₂]* + HfCl₄ → Cl* + [C₄H₇O₂]HfCl₃, where the inhibitor's group is in square brackets", "doubts": ["Some of these results are doubtful; see the notes after them."], "r²SCAN+rVV10": {"reaction_energy_with_the_by_product_in_the_gas_eV": 0.34}, "notes_on_the_results": {"doubts": ["Its saddle wasn't followed down to the reactants and the products."]}}]}}, "comparison": {"about": "These are calculated steps on ideal slabs, and no forecast of whether or where a film grows, even where the methods agree. A rule that we built on such steps called 22 of 50 published cases of selective deposition rightly (44%), where always saying “no selectivity” gets 25. What follows comes from the same states as the rates above. The precursor's uptake is how often an empty site gains it for at least a second. Where the bound molecule stays that long, every collision is assumed to count, less any that a calculated saddle before that state turns back. Otherwise it's the collisions times the chance of its likeliest reaction that leaves its central atom there. It has a range where a product can fall back or carry that atom off, or where the whole molecule, if it ignored its neighbours, would fill most sites but leaves within a second, as the further step that uses that state up takes a second or no time. Where r²SCAN+rVV10 has a by-product leave within that second, its calculated exit is the further step, and gives no range. By our own criterion the inhibitor stays where a lone molecule takes the layer's form within 100 s at 100 Pa, and then can't return to the gas within a second. A form that loses an H to a metal, or an acidic one to a bare metallic nitride's N or a metal's adsorbed O (whose hop to the metal is assumed), stays instead unless it's over 0.2 eV uphill in free energy, with that H adsorbed or gone as H₂ at 0.1 Pa, and always where we lack the H's energy. The layer is then taken to be complete, unless heat removes one of its molecules, or takes one over the top of a scission on a metal (other than a β hydrogen's), within a second, which may only thin it, and the precursor then has no rate. Nor has it where a form that wouldn't last crosses such a top, or loses one of two fragments other than H, sooner than it returns to the gas. Otherwise, where no form stays the surface is taken to be clean, though a few molecules may still break there, and where only another form does, whose layer wasn't calculated, the precursor has no rate. A layer is full by our own cut-off on what a further molecule gains, and a missing molecule's site is as it was before the inhibitor came. Further bonds, cross-links and reactions of a molecule's leftover ligands are left out, and only a few sorts of loss were searched. A form that has given off a by-product is assumed not to return, though on a hydroxylated oxide it might, by taking a neighbouring OH's proton.", "the_inhibitor's_fate": {"W(110)": {"note": "These leave out a possible way of decomposing, which wasn't searched.", "r²SCAN+rVV10": ["stays as fragments", "stays as fragments", "stays as fragments"], "rev-vdW-DF2": ["stays as fragments", "stays as fragments", "stays as fragments"], "optB88-vdW": ["stays as fragments", "stays as fragments", "stays as fragments"]}, "Si₃N₄": {"r²SCAN+rVV10": ["stays", "stays", "stays"], "rev-vdW-DF2": ["stays", "stays", "stays"], "optB88-vdW": ["stays", "stays", "stays"], "HSE06-D3(BJ)": ["stays", "stays", "stays"], "ωB97M-V": ["stays", "stays", "stays"]}}, "log10_of_the_precursor's_uptake_on_W(110)_over_that_on_Si₃N₄": {"without the inhibitor": {"r²SCAN+rVV10": [0.0, 0.0, 0.0], "rev-vdW-DF2": [0.0, 0.0, 0.0], "optB88-vdW": [0.0, 0.0, 0.0], "spread": [0.0, 0.0, 0.0]}}, "at_250_C": {"the inhibitor": "By r²SCAN+rVV10, on W(110) the inhibitor stays as fragments, and on Si₃N₄ it stays. On W(110) H₂O removes a better-held molecule of the layer in about 10^1 s (C₄H₇O* + H₂O → C₄H₈O + OH*, +0.8 eV), which may only thin it, as it's crowded. What that leaves can differ from the calculated gap. On W(110) the layer is of what a lone molecule went on to become (nPrCOOH → C₄H₇O* + O* + ½ H₂) after scission of its O–H bond, which might not happen in a crowd. On W(110) one more molecule would still lower the free energy, by about 1.3 eV, so a real layer is probably denser, and may block better. On W(110) the layer may decompose far sooner than calculated, by a scission that wasn't searched. On Si₃N₄ H₂O removes a better-held molecule of the layer in very roughly 10^2 s (C₄H₇O₂* + H₂O → nPrCOOH + OH*, +0.1 eV), which may only thin it, as it's crowded. What that leaves can differ from the calculated gap.", "without the inhibitor": "By r²SCAN+rVV10, on W(110) the precursor binds by 3.1 eV and stays, and is assumed to be taken up at every collision, which is an upper limit, as any barrier on its way in is left out. On Si₃N₄ the precursor binds by 2.1 eV and stays, and is assumed to be taken up at every collision, which is an upper limit, as any barrier on its way in is left out. Its calculated uptake is within tenfold on the two by all 3 methods. It's over 1 s⁻¹ on both by all 3 methods."}}}